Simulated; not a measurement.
{"formula": "SrGeF6", "space_group": "R-3", "property": "elastic stiffness", "method": {"name": "r²SCAN, from the stresses under strains of about 1% with the atoms relaxed, at 0 K", "program": "dft", "known_error": "In our tests of r²SCAN on semiconductors and insulators without moments, the bulk modulus was typically 6% from the measured one (167 crystals), and the shear modulus 4%, mostly too high (57)."}, "notes": ["The constants are the independent ones, in Voigt's notation, with x along a and y in the plane of a and b.", "The first three moduli are a polycrystal's, as Hill's means of Reuss's and Voigt's bounds, and they give the sound speeds and the Debye temperature. The hydrostatic bulk modulus is a single crystal's, in the limit of zero pressure. The minimum conductivity is Cahill's estimate of what vibrations alone would carry in the same solid fully disordered, at high temperature, and isn't the crystal's.", "An elastically stable crystal can still have unstable vibrations.", "The remaining notes are on the crystal's structure and ground state.", "The gap of a halide in r²SCAN is typically 25 to 35% too narrow, by our tests."], "caution": "Some of these results are doubtful; see the notes after them.", "values": {"bulk_modulus_GPa": 11.6, "shear_modulus_GPa": 11.1, "young_modulus_GPa": 25.2, "poisson_ratio": 0.14, "elastically_stable": true, "elastic_constants_GPa": {"C11": 25.3, "C12": -4.7, "C13": 9.2, "C33": 39.8, "C44": 25.6, "C14": -11.3, "C15": -13.8}, "density_g_per_cm3": 3.8, "hydrostatic_bulk_modulus_GPa": 10.2, "bulk_modulus_bounds_GPa": [10.2, 13.1], "shear_modulus_bounds_GPa": [3.8, 18.4], "universal_anisotropy_index": 19, "bulk_over_shear_modulus": 1.05, "young_moduli_along_x_y_z_GPa": [7.8, 7.8, 31.6], "linear_compressibilities_along_x_y_z_per_TPa": [47.0, 47.0, 3.38], "longitudinal_sound_speed_km_per_s": 2.64, "transverse_sound_speed_km_per_s": 1.71, "mean_sound_speed_km_per_s": 1.87, "debye_temperature_K": 226, "minimum_lattice_thermal_conductivity_W_per_m_K": 0.55}, "structure": {"cell": {"a": 5.307, "c": 14.743}, "sites": [["Sr", "3a", 0, 0, 0], ["Ge", "3b", 0, 0, 0.5], ["F", "18f", -0.0139, 0.2689, 0.571]], "relaxed_in": "r²SCAN", "starting_structure": "a calculated one, made by putting other elements into a structure from the Materials Project or the Crystallography Open Database and relaxing it with the learned potential PET-OMat"}, "ground_state": {"method": "r²SCAN", "program": "dft", "energy_above_hull_meV_per_atom": 23, "magnetic_order": "none"}, "notes_on_the_results": {"notes": ["The crystal is so anisotropic that its polycrystal's shear modulus, and what follows from that, is only a rough guide.", "The remaining notes are on the crystal's structure and ground state.", "The crystal lies 23 meV per atom above another structure of this formula, one built by analogy with a form of BaGeF₆, in space group R-3m."]}, "run_times": {"this_property": ["r²SCAN relaxation in a fixed cell for the elastic constants, 4 runs (8 atoms, 196 k-points, 4 steps): 9 to 18 s each on 16 vCPUs (AMD EPYC), summing to 50 s.", "r²SCAN relaxation in a fixed cell for the elastic constants (8 atoms, 196 k-points, 2 steps): 7 s on 4 vCPUs (AMD EPYC).", "Together these used 14 vCPU-minutes."]}}